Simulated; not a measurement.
{"formula": "Ta5Cr", "space_group": "C2/m", "property": "Bader charges", "method": {"name": "r²SCAN, with Bader's analysis of the density", "program": "our DFT code", "known_error": "In our tests on over 100 crystals, our DFT code's and VASP's mean charges of an element differed by 0.01 e in the median, and by about 0.3 e at most, in perchlorates, where our DFT code's match a calculation with all the electrons."}, "notes": ["Sites are numbered by element in the order of the structure's list, and are given only where an element's atoms differ by 0.05 e or more.", "A Bader charge is not an oxidation state: in a salt it's usually smaller, and in an alloy it also counts how the atoms share the space.", "Our own script averages the atoms' charges, and gives any maximum of the density on a bond between two like atoms of a non-metal or metalloid to those atoms.", "Electrons between the atoms, as in an electride, count as an atom's unless the density has a maximum there.", "The values leave out spin–orbit coupling.", "The remaining notes are on the crystal's structure and ground state.", "r²SCAN puts the magnetic metals Cr, Fe and Co too low in energy beside many of their compounds, so one that has been made can seem unstable, most of all where that element is among its competing phases."], "caution": "The crystal's structure or ground state is in some doubt; see the notes after the results.", "structure": {"cell": {"a": 10.291, "b": 3.207, "c": 6.517, "beta": 108.35}, "sites": [["Ta", "2a", 0, 0, 0], ["Ta", "4i", 0.3372, 0, 0.1804], ["Ta", "4i", 0.3432, 0, 0.6587], ["Cr", "2c", 0, 0, 0.5]], "relaxed_in": "r²SCAN", "starting_structure": "a calculated one from the Alexandria database"}, "values": {"mean_charges_e": {"Ta": 0.05, "Cr": -0.26}, "charges_of_unlike_sites_e": {"Ta1": -0.05, "Ta2": 0.09, "Ta3": 0.06}, "mean_basin_volumes_Å3": {"Ta": 17.6, "Cr": 13.9}}, "ground_state": {"method": "r²SCAN", "program": "our DFT code", "energy_above_hull_meV_per_atom": 78, "magnetic_order": "antiferromagnetic", "kind_of_order_is_decided_in_this_method": false}, "notes_on_the_results": {"notes": ["The remaining notes are on the crystal's structure and ground state.", "The magnetic order is undecided, since the lowest states are too close to rank with confidence. DFT often gives a metal weak moments that the real one lacks, so this one's may not be real."]}, "run_times": {"this_property": ["Our DFT code, r²SCAN single point with Bader charges (12 atoms, 480 k-points, spin-polarised): 57 s on 16 vCPUs (AMD EPYC)."]}}